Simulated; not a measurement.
{"formula": "C6H20N6O8Pt", "space_group": "P-1", "property": "Bader charges", "method": {"name": "r²SCAN+rVV10, with Bader's analysis of the density", "program": "our DFT code", "known_error": "In our tests on over 100 crystals, our DFT code's and VASP's mean charges of an element differed by 0.01 e in the median, and by about 0.3 e at most, in perchlorates, where our DFT code's match a calculation with all the electrons."}, "notes": ["Sites are numbered by element in the order of the structure's list, and are given only where an element's atoms differ by 0.05 e or more.", "A Bader charge is not an oxidation state: in a salt it's usually smaller, and in an alloy it also counts how the atoms share the space.", "Our own script averages the atoms' charges, and gives any maximum of the density on a bond between two like atoms of a non-metal or metalloid to those atoms.", "The values leave out spin–orbit coupling.", "The remaining notes are on the crystal's structure and ground state.", "In a crystal of molecules, the gap in r²SCAN+rVV10 was typically 35 to 45% narrower than by G₀W₀ in our tests."], "structure": {"cell": {"a": 6.367, "b": 7.45, "c": 8.272, "alpha": 90.6, "beta": 106.67, "gamma": 101.63}, "sites": [["Pt", "1a", 0, 0, 0], ["C", "2i", 0.0133, 0.8112, 0.6842], ["C", "2i", 0.0883, 0.2608, 0.4951], ["C", "2i", 0.228, 0.7664, 0.7829], ["O", "2i", 0.1768, 0.5975, 0.2372], ["O", "2i", 0.2864, 0.0608, 0.348], ["O", "2i", 0.4516, 0.8148, 0.2154], ["O", "2i", 0.4761, 0.5296, 0.2003], ["N", "2i", 0.0849, 0.0911, 0.2439], ["N", "2i", 0.1915, 0.236, 0.9507], ["N", "2i", 0.3668, 0.6456, 0.2179], ["H", "2i", 0.0361, 0.6958, 0.4555], ["H", "2i", 0.0842, 0.3075, 0.8756], ["H", "2i", 0.1634, 0.1597, 0.5726], ["H", "2i", 0.2042, 0.6177, 0.7907], ["H", "2i", 0.2246, 0.3797, 0.5029], ["H", "2i", 0.284, 0.3205, 0.0564], ["H", "2i", 0.2904, 0.834, 0.9103], ["H", "2i", 0.3007, 0.2125, 0.887], ["H", "2i", 0.3249, 0.9617, 0.2876], ["H", "2i", 0.3531, 0.805, 0.7154]], "relaxed_in": "r²SCAN+rVV10", "starting_structure": "a measured one from the Crystallography Open Database"}, "values": {"mean_charges_e": {"Pt": 0.79, "C": 0.2, "O": -0.63, "N": -0.31, "H": 0.24}, "charges_of_unlike_sites_e": {"C1": 0.66, "C2": -0.02, "C3": -0.03, "O1": -0.58, "O2": -0.77, "O3": -0.61, "O4": -0.56, "N1": -0.7, "N2": -1.12, "N3": 0.88, "H1": 0.06, "H2": 0.46, "H3": 0.07, "H4": 0.07, "H5": 0.08, "H6": 0.47, "H7": 0.06, "H8": 0.46, "H9": 0.64, "H10": 0.07}, "mean_basin_volumes_Å3": {"Pt": 20.1, "C": 9.3, "O": 16.0, "N": 10.2, "H": 4.7}}, "ground_state": {"method": "r²SCAN+rVV10", "program": "our DFT code", "energy_above_hull_meV_per_atom": 391, "magnetic_order": "none"}, "notes_on_the_results": {"notes": ["The basins leave out 2% of the cell, where the density is under 0.001 electrons per bohr³."]}, "run_times": {"this_property": ["Our DFT code, r²SCAN+rVV10 single point with Bader charges (41 atoms, 120 k-points): 25 s on 16 vCPUs (AMD EPYC)."]}}